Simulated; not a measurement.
{"property": "migration barrier, by several methods", "host": "Si2N2O", "host_structure": "orthorhombic", "defect": "interstitial Ag", "charge": 0, "unpaired_electrons": 1, "definition": "The highest point of the lowest path that was found on which the guest can travel without end in at least one direction, counted from the defect's lowest form (a form is a relaxed local minimum), at a fixed charge and spin. As for diffusion in equilibrium, the path needn't pass through that form, though a guest that starts there has to get out of it first. The guest may take a host atom's site while that atom stays beside it (within 3.3 Å for the lowest form, unless the path has a lower one, and about 4.7 Å on the way, or 0.3 Å more in the larger cell). It leaves out the energy to form the defect, and any trapping at others. That path is r²SCAN's, for travel along [0 0 1]. A rough first look in r²SCAN tried the charges +2, +1 and 0, and set aside +2, for which it had no lowest form that held its carriers. This one was taken as the lowest of the rest over part of the gap. It needn't be the stable one at a given Fermi level.", "in_every_method": "The structures are r²SCAN's, in fixed supercells on the host's r²SCAN lattice, and the other methods' values are at those. A method shares the doubts of those that it builds on. There is no zero-point, thermal or spin–orbit term, and the two functionals have no added dispersion term. The number of unpaired electrons is held.", "check_against_measurements": "The only measured barriers of interstitials in oxides were of H, Li and He in TiO₂, SnO₂ and In₂O₃. The methods agreed far better with each other than with those. The search can miss a lower form or path, which no later method would mend, and a measured barrier can include trapping or be along a harder direction.", "methods": [{"method": "r²SCAN", "program": "dft", "how": "Plane-wave PAW DFT, on the host's r²SCAN lattice, with the supercell fixed and all atoms free. Forms were relaxed from many starts and joined by climbing-image elastic bands, in r²SCAN at 420 eV, in 80 sites with one mean-value k-point. The search then went on from its low forms and hops in 240 sites with the Γ point. In all it took 87 relaxations and 37 bands in r²SCAN. r²SCAN's barrier is from single points on the deciding structures, at 520 eV with one mean-value k-point. Those runs were made earlier, and aren't among the times below.", "known_error": "It missed 5 measured barriers in oxides by 0.42 eV on average (at worst 1.16 too low).", "barrier_eV": 0.48}, {"method": "HSE06", "program": "dft", "how": "r²SCAN's value, plus the change from r²SCAN to HSE06 in self-consistent single points, in 80 sites at 520 eV with one mean-value k-point.", "known_error": "It missed 5 measured barriers in oxides by 0.44 eV on average (at worst 1.17 too low).", "barrier_eV": 0.48}, {"method": "RPA+ on r²SCAN's orbitals", "program": "dft", "how": "r²SCAN's value, plus the change from r²SCAN to exact exchange with random-phase correlation and a local short-range correction, evaluated once on r²SCAN's orbitals. That is for the whole cell of 80 sites at 500 eV, without the cores' correlation, at the one k-point (½, ½, 0).", "known_error": "It missed 5 measured barriers in oxides by 0.47 eV on average (at worst 1.16 too low). Another k-point moved its change by up to 0.24 eV in a test with a small gap, and by 0.03 or less in four others.", "doubts": ["Some of these results are doubtful; see the notes after them."], "barrier_eV": 0.51, "each_run_with_its_scf": ["13.3 minutes on 32 vCPUs, with 20 GiB", "12.7 minutes on 32 vCPUs, with 20 GiB"], "notes_on_the_results": {"doubts": ["The program warned of lost_moment, as given below."]}}, {"method": "RPA+ on HSE06's orbitals", "program": "dft", "how": "HSE06's value, plus the change from HSE06 to exact exchange with random-phase correlation and a local short-range correction, evaluated once on HSE06's orbitals. That is for the whole cell of 80 sites at 500 eV, without the cores' correlation, at the one k-point (½, ½, 0).", "known_error": "It missed 5 measured barriers in oxides by 0.47 eV on average (at worst 1.16 too low). Other k-points moved its change by up to 0.05 eV in five hops in Si and Ge.", "doubts": ["Some of these results are doubtful; see the notes after them."], "barrier_eV": 0.5, "each_run_with_its_scf": ["17.4 minutes on 32 vCPUs, with 30 GiB", "18.1 minutes on 32 vCPUs, with 30 GiB"], "notes_on_the_results": {"doubts": ["The program warned of lost_moment, as given below."]}}, {"method": "CCSD(T) embedded in RPA+", "program": "dft", "how": "The value in RPA+ on HSE06's orbitals, plus the change when coupled cluster with singles, doubles and perturbative triples replaces it for 59 electrons on and around 1 Ag, 3 O and 2 N, in the same cell and at the same k-point. It keeps about 8 to 11 virtual natural orbitals for each occupied one, with an MP2 correction for more. The rest of the crystal stays in RPA+.", "known_error": "It missed 5 measured barriers in oxides by 0.46 eV on average (at worst 1.13 too low). A larger region or more virtual orbitals moved it by up to 0.03 eV in five simple closed-shell hops.", "doubts": ["Some of these results are doubtful; see the notes after them."], "barrier_eV": 0.51, "each_run_with_its_scf_and_rpa": ["29.9 minutes on 60 vCPUs, with 91 GiB", "54.0 minutes on 60 vCPUs, with 91 GiB"], "notes_on_the_results": {"doubts": ["The program warned of embedding_orbital_count_uncertain and lost_moment, as given below."]}}], "warnings_in_those_runs": {"lost_moment": "An atom or the cell lost its initial magnetic moment.", "correlation_precision": "With these settings, the correlated method runs partly below double precision.", "embedding_orbital_count_uncertain": "The ccsd_t region doesn't have a well-defined number of occupied orbitals, so its energy can jump between runs."}, "structures": {"about": "r²SCAN's places in the smaller cell, in Å, of the atoms near the change, at the minimum and then at the saddle, where like atoms are paired by nearness. The saddle needn't lie beside the minimum, so the arrows needn't show a single hop, and an atom's periodic image may be nearer to the guest than the place that is shown. A star marks CCSD(T)'s region.", "unit_cell_ang": [[8.884, 0.0, 0.0], [0.0, 5.501, 0.0], [0.0, 0.0, 4.856]], "supercell_ang": [[8.884, -5.501, 0.0], [8.884, 5.501, 0.0], [0.0, -5.501, 9.712]], "atoms": ["Ag* 0.00 0.00 0.00 → 0.00 0.21 -0.88", "O* 0.00 2.49 -0.39 → 0.00 2.45 -0.20", "O* 0.00 -0.97 2.39 → 0.00 -0.95 2.15", "N* 2.01 -1.46 -0.82 → 2.00 -1.47 -0.82", "N* -2.01 -1.46 -0.82 → -2.01 -1.47 -0.82", "O* 0.00 -1.02 -2.72 → 0.00 -1.28 -3.05", "Si -1.59 -1.30 -2.49 → -1.56 -1.30 -2.50", "Si 1.58 -1.30 -2.49 → 1.55 -1.30 -2.50", "N 2.51 1.34 -0.79 → 2.50 1.34 -0.77", "N -2.51 1.34 -0.79 → -2.50 1.35 -0.77", "Si 2.87 -0.18 -0.02 → 2.88 -0.19 -0.03", "Si -2.87 -0.18 -0.02 → -2.88 -0.19 -0.03", "N 2.53 -0.06 1.66 → 2.49 -0.04 1.63", "Si 1.59 2.59 -0.04 → 1.61 2.62 -0.01", "Si -1.59 2.59 -0.04 → -1.62 2.62 -0.01", "N -2.54 -0.06 1.67 → -2.49 -0.04 1.63", "Si 1.59 -1.29 2.43 → 1.57 -1.28 2.39", "Si -1.59 -1.29 2.43 → -1.57 -1.28 2.40", "O 0.00 -3.25 -0.31 → 0.00 -3.23 -0.29"]}, "run_times": ["r²SCAN single point, in the DFT code, 2 runs (81 atoms): 12 s each on 16 vCPUs (AMD EPYC).", "HSE06 single point, in the DFT code, 2 runs (81 atoms): 62 to 63 s each on 16 vCPUs (AMD EPYC).", "RPA+ single point on r²SCAN's orbitals, in the DFT code, 2 runs (81 atoms): 765 to 797 s each on 32 vCPUs (AMD EPYC).", "RPA+ single point on HSE06's orbitals, in the DFT code, 2 runs (81 atoms): 1,042 to 1,087 s each on 32 vCPUs (AMD EPYC).", "CCSD(T) within RPA+ single point on HSE06's orbitals, in the DFT code, 2 runs (81 atoms): 1,797 to 3,243 s each on 60 vCPUs (AMD EPYC, Intel Xeon)."]}